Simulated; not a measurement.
{"step": "Hf(N(CH3)2)2* → Hf(CH3NCH2)(N(CH3)2)* + H*", "face": "HfSi(210)", "about": "Part of a network of reactions for the thermal atomic layer deposition of HfSi on itself. The slab was cut from the crystal at rev-vdW-DF2's lattice (a = 6.878, b = 3.778, c = 5.234 Å), and is 6.0 Å thick, with its lowest 42% of atoms held and Si outermost. In rev-vdW-DF2 it had the lowest surface energy of 39 endings of 9 low-index faces that aren't polar, each in its smallest cell, at chemical potentials midway between those of the film's equilibria with its two neighbouring solids. In rev-vdW-DF2's tests of this slab with Cl, CO and an adatom, a finer k-mesh than the energies' moved an energy of adsorption by up to 0.004 eV (0.2%), a wider cell (where the site was the same) by 0.009 eV (0.5%), and more held layers by 0.07 eV (4.1%), where the percentages are of those energies' mean size.", "method": "Plane-wave PAW DFT in our DFT code. rev-vdW-DF2 made the structures and vibrations, from starts that learned potentials proposed, and r²SCAN+rVV10, optB88-vdW and RPBE are single points on those structures. optB88-vdW is close kin to rev-vdW-DF2, so their agreement shows little, and RPBE has no dispersion, so it binds large fragments too weakly. A star marks what is adsorbed. Each fragment is alone in its cell on a clean face, where a film that grows is crowded and rough. Energies are electronic, with no zero-point energy unless they say so. The slab is Hf24Si24, with its lowest 20 atoms held, in a cell of 1.07 nm² by 25 Å, with a dipole correction. Its k-mesh is 2×2 shifted for structures and 3×3 for energies, which are extrapolated from a Gaussian smearing of 0.2 eV. Each energy had a search for lower electronic states. rev-vdW-DF2's also tested for a magnet, and the other methods have spin only where it found one. Wavenumbers are with the slab held still, so by the reduced mass the stretch of a bond to one of its atoms is too low, by up to about half where that atom is much the lighter. Reactants and products are each at their lowest found, and apart, from runs that aren't among those timed here. Atoms count as bonded within 1.22 times the sum of their covalent radii plus 0.1 Å, and hollows of different stacking aren't told apart.", "search": "The learned potential PET-MAD began 18 scans and 40 guesses with the bonds half made, and refined the lowest, which it also tried at 24 other places. Another learned potential climbed from 32 copies of the lowest tops. DFT tried 4 of the lowest paths, and a lower one may exist. Moves between sites and conformers are taken to be faster than the step. One calculator jumped between all these structures, which is the likely cause of any warning on its trajectory's energy.", "known_errors": ["Against 15 barriers of small molecules on Ru, Rh, Ir and NiAl, derived from measurements (three are those of functionals that match molecular beams, one of them RPBE), the mean absolute error was 0.41 eV (46% of the mean size) in rev-vdW-DF2, 0.50 (55%) in r²SCAN+rVV10, 0.35 (39%) in optB88-vdW and 0.16 (18%) in RPBE. On average rev-vdW-DF2 put the 7 from the gas 0.56 eV (77%) too low, the 5 splittings on the surface 0.29 eV (31%) too low and the 3 recombinations 0.28 eV (22%) too high. In rev-vdW-DF2, 29 differences between them of over 0.2 eV (0.87 on average) were 58% off, and 86% had the right sign. So rev-vdW-DF2 missed our pass mark (0.2 eV and 25%, with differences under 50% off and 85% right in sign). RPBE met it. Trends between faces are barely tested. No measured case had a halogen, a precursor or a large ligand, or was on Mo or a silicide.", "In all 26 whole reactions that were checked against tabulated enthalpies (of metal halides, carbonyls and RuO₄), all four methods put the way from the gaseous precursor to the film too far uphill, by a mean 1.6 to 1.9 eV a molecule (47% to 57% of the mean size). Their spread doesn't show this error, and how it's shared among the steps is unknown.", "A random 162 steps were searched again on PET-MAD alone, about three times as hard and from another seed. In rev-vdW-DF2 its top was over 0.1 eV lower (about 14% of a typical barrier) in 24, and that much higher in 11. Only 10 of the lower ones were converged saddles that lead to the products, and those were at most 0.5 eV lower.", "As a test of the program alone, VASP made r²SCAN+rVV10 single points on the same structures for 1099 steps of smaller fragments without spin. Its barriers differed from our DFT code's by a mean 0.004 eV (0.6% of their mean size), and by at most 0.03."], "outcome": "The top is a saddle that was converged on DFT's forces, with a negative curvature along its mode. DFT relaxations from its two sides gave the structures before and after it. Those could stop at 0.05 eV/Å, so either may be a shelf and no true minimum.", "top_above_the_reactants_eV": {"rev-vdW-DF2": 0.65, "r²SCAN+rVV10": 0.69, "optB88-vdW": 0.69, "RPBE": 0.75, "range": "0.10 eV, 14% of their mean size (0.04 eV without RPBE)"}, "reaction_energy_eV": {"rev-vdW-DF2": 0.06, "r²SCAN+rVV10": 0.03, "optB88-vdW": 0.06, "RPBE": 0.14, "range": "0.11 eV, of values near zero (0.03 eV without RPBE)", "signs": "too near zero to tell"}, "rates": {"about": "By transition-state theory, at kT/h over the highest in free energy of the top and the two sides, with no tunnelling, diffusion or count of equivalent paths. Where two fragments meet, a constant is per site, and is to be multiplied by both coverages. The adsorbate's atoms vibrate harmonically on a rigid slab, with imaginary modes and those under 50 cm⁻¹ raised to that, which understates the entropy of what is loosely bound.", "°C": [200, 300, 400], "forward": {"rev-vdW-DF2_zero_point_change_to_the_top_eV": -0.15, "rev-vdW-DF2_prefactor_over_the_top_at_300_°C_per_s": "3.2e+12", "log10_rate_constant_per_s": {"rev-vdW-DF2": [7.2, 8.2, 8.9], "r²SCAN+rVV10": [6.7, 7.8, 8.5], "optB88-vdW": [6.8, 7.8, 8.6], "RPBE": [6.1, 7.3, 8.1], "range": [1.1, 0.9, 0.8], "range_without_RPBE": [0.5, 0.4, 0.4]}}, "backward": {"rev-vdW-DF2_zero_point_change_to_the_top_eV": -0.02, "rev-vdW-DF2_prefactor_over_the_top_at_300_°C_per_s": "1.0e+13", "log10_rate_constant_per_s": {"rev-vdW-DF2": [6.9, 8.0, 8.8], "r²SCAN+rVV10": [6.1, 7.3, 8.2], "optB88-vdW": [6.4, 7.6, 8.5], "RPBE": [6.7, 7.8, 8.6], "range": [0.8, 0.7, 0.6], "range_without_RPBE": [0.8, 0.7, 0.6]}}}, "in_rev-vdW-DF2": {"apart": {"Hf(N(CH3)2)2*": "Hf to 4 Hf and 2 Si; N to 1 Hf (×2)", "Hf(CH3NCH2)(N(CH3)2)*": "Hf to 4 Hf and 2 Si; N to 1 Hf (×2)", "H*": "H to 2 Hf"}, "along_the_path": {"before": {"eV_against_the_top_on_the_structures_mesh": -0.64, "parting_C7–H10_Å": 1.12, "bonded": "Hf to 4 Hf and 2 Si; N to 1 Hf (×2)"}, "top": {"eV_against_the_top_on_the_structures_mesh": 0.0, "parting_C7–H10_Å": 1.56, "bonded": "Hf to 3 Hf and 2 Si; N to 1 Hf (×2)"}, "after": {"eV_against_the_top_on_the_structures_mesh": -0.73, "parting_C7–H10_Å": 2.71, "bonded": "Hf to 3 Hf and 2 Si; N to 1 Hf (×2); H to 1 Hf"}}, "at_the_top": {"bonds_to_the_slab_Å": {"Hf1–Si(s)": [2.54, 2.87], "Hf1–Hf(s)": [3.07, 3.15, 3.23], "N6–Hf(s)": [2.28], "N15–Hf(s)": [2.37]}, "own_bonds_Å": {"Hf1–N6": 2.22, "C2–N6": 1.47, "Hf1–C7": 2.33, "N6–C7": 1.43, "Hf1–H10": 1.92, "Hf1–N15": 2.19, "C11–N15": 1.47, "Hf1–C16": 2.69, "N15–C16": 1.47}, "bader_charge_e": -0.18, "bader_charges_e": {"Hf1": 1.54, "C2": 0.33, "N6": -1.23, "C7": 0.11, "C11": 0.32, "N15": -1.21, "C16": 0.25}, "work_function_eV": {"clean": 4.4, "with_it": 3.35}, "d_band_centre_of_the_bonded_atoms_when_clean_eV": 1.4, "largest_move_of_a_slab_atom_Å": 0.34, "wavenumbers_cm-1": "1087i 57 66 79 91 123 139 148 150 191 192 210 221 238 248 257 349 360 365 479 482 625 825 875 906 1035 1039 1055 1061 1099 1108 1116 1141 1163 1192 1374 1387 1388 1411 1412 1421 1425 1439 1445 1466 1592 2700 2809 2859 2865 2868 2909 2914 2921 2940 2978 3002", "structure_Å": "Hf1 0.00 0.00 1.46; C2 1.07 -2.80 2.86; H3 2.01 -3.32 3.16; H4 0.43 -3.52 2.34; H5 0.56 -2.48 3.78; N6 1.37 -1.67 1.98; C7 1.95 -0.53 2.63; H8 1.61 -0.40 3.68; H9 3.04 -0.39 2.54; H10 1.84 0.54 1.50; C11 -0.38 2.93 2.96; H12 -0.19 2.52 3.97; H13 -1.08 3.78 3.06; H14 0.57 3.32 2.55; N15 -0.92 1.90 2.06; C16 -2.05 1.22 2.71; H17 -1.85 1.03 3.78; H18 -2.27 0.24 2.21; H19 -3.01 1.77 2.61; Si(s) -0.40 -0.02 -1.04; Hf(s) 2.01 1.15 -0.78; Hf(s) 1.46 -2.08 -0.27; Hf(s) -0.94 2.49 -0.23; Si(s) -1.34 -2.11 0.04"}}, "run_times": ["a search for a fragment's poses with the learned potential PET-MAD (67 atoms): 796 s on 16 vCPUs (Intel Xeon).", "a search for a step's saddles with the learned potential PET-MAD (67 atoms): 715 s on 16 vCPUs (Intel Xeon).", "rev-vdW-DF2 search for a saddle and its ends in our DFT code, with the learned potential PET-MAD choosing the steps, 2 runs (67 atoms): 377 to 3,627 s each on 16 vCPUs (AMD EPYC, Intel Xeon).", "rev-vdW-DF2 relaxation of a slab in our DFT code (48 atoms): 69 s on 16 vCPUs (Intel Xeon).", "rev-vdW-DF2 single point on a slab in our DFT code, with a search for lower electronic states, 3 runs (48 to 67 atoms): 46 to 207 s each on 16 vCPUs (AMD EPYC).", "r²SCAN+rVV10 single point on a slab in our DFT code, with a search for lower electronic states, 2 runs (48 to 67 atoms): 94 to 157 s each on 16 vCPUs (AMD EPYC).", "optB88-vdW single point on a slab in our DFT code, with a search for lower electronic states, 2 runs (48 to 67 atoms): 55 to 65 s each on 16 vCPUs (AMD EPYC, Intel Xeon).", "RPBE single point on a slab in our DFT code, with a search for lower electronic states, 2 runs (48 to 67 atoms): 33 to 48 s each on 16 vCPUs (AMD EPYC).", "searches for saddles and their ends with a learned potential, and not DFT (67 atoms): 24 s on one shared H100.", "rev-vdW-DF2 force constants of an adsorbate by finite differences in our DFT code, 4 runs (67 atoms): 437 to 852 s each on 16 vCPUs (AMD EPYC, Intel Xeon)."]}